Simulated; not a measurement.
{"formula": "Mn3Co4Ge6", "space_group": "Cmm2", "property": "plasma frequency and Fermi velocity", "method": {"name": "r²SCAN", "program": "The DFT code and BoltzTraP2 26.3.1", "known_error": "In our tests on 28 metals, its plasma frequencies missed the measured ones by 13% in the median and were mostly too high, most of all in the magnets Fe and FeSn, at 1.7 and 2.6 times the measured."}, "notes": ["BoltzTraP2 interpolated the bands from 505 irreducible k-points. The sums over the Fermi surface are at 300 K, without spin–orbit coupling. The plasma frequency is Drude's, unscreened. All electrons are taken to have one mean free path λ, which isn't calculated. Correlations that make electrons heavier are left out.", "These are the figures of the magnetic order that is given, and can change much with that order.", "The remaining notes are on the crystal's structure and ground state.", "r²SCAN puts the magnetic metals Cr, Fe and Co too low in energy beside many of their compounds, so one that has been made can seem unstable, most of all where that element is among its competing phases.", "r²SCAN can give a metal moments that are too large, or that the real one lacks, and can choose the wrong order."], "structure": {"cell": {"a": 5.065, "b": 8.676, "c": 7.844}, "sites": [["Mn", "2a", 0, 0, 0], ["Mn", "4c", 0.25, 0.25, 0.2399], ["Co", "2b", 0, 0.5, 0.2371], ["Co", "2b", 0, 0.5, 0.7399], ["Co", "4c", 0.25, 0.25, 0.7393], ["Ge", "2a", 0, 0, 0.3333], ["Ge", "2a", 0, 0, 0.6637], ["Ge", "4e", 0, 0.3347, 0.5013], ["Ge", "4e", 0, 0.3323, 0.9791]], "relaxed_in": "r²SCAN", "starting_structure": "a calculated one from the Materials Project"}, "values": {"plasma_frequency_eV": 2.71, "rms_fermi_velocity_1e5_m_per_s": 3.79, "resistivity_times_mean_free_path_1e-16_ohm_m2": 28.8, "lowest_plasma_frequency_eV": 1.82, "highest_plasma_frequency_eV": 3.82, "resistivity_times_mean_free_path_along_best_axis_1e-16_ohm_m2": 15.5, "resistivity_times_mean_free_path_along_worst_axis_1e-16_ohm_m2": 55.1, "spin_polarisation_of_current_percent": 38}, "ground_state": {"method": "r²SCAN", "program": "dft", "energy_above_hull_meV_per_atom": 118, "magnetic_order": "ferromagnetic"}, "notes_on_the_results": {"notes": ["The plasma frequency is 3.82 eV along c, 2.04 along a and 1.82 along b, with a root mean square of 2.71.", "The resistivity times λ is 15.5 × 10⁻¹⁶ Ω m² along c, 46.7 along a and 55.1 along b, with a harmonic mean of 28.8.", "The mean plasma frequency is 2.26 eV for the majority spin and 1.50 eV for the minority spin, which add in squares. In these sums the two spins have 0.11 and 0.15 states per eV and atom, with root-mean-square velocities of 4.92 and 2.74 × 10⁵ m/s. With one relaxation time, the current's spin polarisation is 38%, in favour of the majority spin."]}, "run_times": {"this_property": ["r²SCAN single point with band energies, 6 runs (13 atoms, 600 k-points, spin-polarised): from 65 s (bands at 93 k-points) to 1.9 min (bands at 320 k-points) on 16 vCPUs (AMD EPYC), summing to 8.8 min.", "BoltzTraP2, band interpolation and Boltzmann transport, 3 runs (13 atoms, 13 bands): from 5 s (93 irreducible k-points) to 7 s (505 irreducible k-points) on 4 vCPUs (Intel Xeon), summing to 17 s.", "Together these used 2.4 vCPU-hours."]}}